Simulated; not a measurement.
{"formula": "Tb2TeS2", "space_group": "Immm", "property": "band gap", "method": {"name": "HSE06, without phonons or spin–orbit coupling, but for the values that name the coupling", "program": "our DFT code", "known_error": "In our tests on six semiconductors with 4f electrons in the core, HSE06's gap was narrower than the measured one, mostly an edge of absorption, by 0.35 eV on average and by up to 0.6."}, "notes": ["HSE06's band edges were sought on its k-mesh, at points where the ground state's bands lie at or near their edges, and where its own levels pointed to a narrower gap. So a place that symmetry doesn't fix is usually taken from those bands, and is only rough.", "Real 4f levels can lie within the gap, and absorb light below it.", "Coordinates of k are in the reciprocal axes of the conventional cell.", "The remaining notes are on the crystal's structure and ground state.", "Tb is calculated as trivalent, with its 4f electrons held in the core, so their moment and levels are left out. Its PAW file is pslibrary's, regenerated with an added f projector that was set by agreement with VASP.", "The ground state's values with spin–orbit coupling are our DFT code's without it, plus the changes that VASP finds in r²SCAN, since our DFT code can't add it with our PAW files that hold 4f electrons in the core."], "caution": "The crystal's structure or ground state is in some doubt; see the notes after the results.", "structure": {"cell": {"a": 4.193, "b": 5.356, "c": 13.423}, "sites": [["Tb", "4i", 0, 0, 0.1665], ["Te", "2b", 0, 0.5, 0.5], ["S", "4j", 0.5, 0, 0.2976]], "relaxed_in": "r²SCAN+rVV10", "starting_structure": "a calculated one from the Materials Project"}, "values": {"band_gap_eV": 2.49, "gap_type": "indirect", "valence_top_at": "Γ", "conduction_bottom_at": "zone-boundary point k = (0, 0, 1)", "least_direct_gap_eV": 2.88, "least_direct_gap_at": "near k = (0.33, 0, 1)", "band_gap_with_spin_orbit_eV": 2.37, "least_direct_gap_with_spin_orbit_eV": 2.8}, "ground_state": {"method": "r²SCAN+rVV10", "program": "our DFT code", "energy_above_hull_meV_per_atom": 27, "band_gap_eV": 2.08, "band_gap_with_spin_orbit_eV": 1.96, "magnetic_order_without_4f_moments": "none"}, "notes_on_the_results": {"notes": ["The gap with spin–orbit coupling is HSE06's, less the 0.12 eV that the coupling takes from the gap in VASP's r²SCAN on this structure. That is only an estimate, and may be too wide, since VASP's band edges weren't searched for. The least direct gap with it is estimated in the same way. The coupling can't be added in our DFT code, since our PAW files with 4f electrons in the core are only scalar-relativistic.", "The remaining notes are on the crystal's structure and ground state.", "Another structure of this formula, one built by analogy with a form of Nd₂TeS₂, in space group P-3m1, lies 14 meV per atom below the crystal.", "The ground state's band edges weren't searched for again with spin–orbit coupling, so its gap with that may be too wide."]}, "run_times": {"this_property": ["Our DFT code, HSE06 single point with band energies (5 atoms, 72 k-points, bands at 3 k-points): 47 s on 16 vCPUs (AMD EPYC)."]}}